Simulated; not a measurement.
{"formula": "Ca3MgS4", "space_group": "P4/mmm", "property": "infrared spectrum", "method": {"name": "r²SCAN, from the harmonic vibrations at Γ and the Born charges", "program": "dft", "known_error": "In our tests of r²SCAN on 200 measured infrared and Raman lines of 41 crystals, half of the frequencies were within 1.6% and nine in ten within 7%, soft ones worst, but no intensity was compared with a measurement."}, "notes": ["By symmetry, the optical modes are 2A1g + 2Eg, seen in Raman spectra alone; and 5A2u + 5Eu, seen in infrared spectra alone.", "Only a few kinds of bond are examined in naming a mode's motion, so it may also stretch others.", "The lines are at their harmonic, transverse frequencies. Stability away from Γ wasn't calculated. Intensities are areas, averaged over directions and for a mole of the formula as it's written. A relative one has the largest as 100, and is null where symmetry forbids the line. Brackets give the direction of the field that is absorbed. Only the main shares of the kinetic energy are given.", "The remaining notes are on the crystal's structure and ground state.", "The gap in r²SCAN is typically 20 to 30% too narrow, by our tests."], "caution": "Some of these results are doubtful; see the notes after them.", "structure": {"cell": {"a": 3.965, "c": 11.123}, "sites": [["Ca", "1a", 0, 0, 0], ["Ca", "2h", 0.5, 0.5, 0.2559], ["Mg", "1b", 0, 0, 0.5], ["S", "1c", 0.5, 0.5, 0], ["S", "1d", 0.5, 0.5, 0.5], ["S", "2g", 0, 0, 0.2608]], "relaxed_in": "r²SCAN", "starting_structure": "a calculated one from the Alexandria database"}, "values": {"infrared_active_lines": 10, "strongest_line_cm-1": 256, "its_intensity_km_per_mol": 1076, "total_intensity_km_per_mol": 3897, "highest_polar_longitudinal_frequency_cm-1": 389, "lines": [{"frequency_cm-1": 46, "symmetry": "Eu (⊥ c)", "relative_intensity": 79, "raman_active": false, "kinetic_energy": "Mg 76%, S 24%", "motion": "stretches Mg–S"}, {"frequency_cm-1": 91, "symmetry": "Eg", "relative_intensity": null, "raman_active": true, "kinetic_energy": "Ca 61%, S 39%"}, {"frequency_cm-1": 100, "symmetry": "Eu (⊥ c)", "relative_intensity": 3, "raman_active": false, "kinetic_energy": "S 54%, Ca 40%"}, {"frequency_cm-1": 130, "symmetry": "Eu (⊥ c)", "relative_intensity": 7, "raman_active": false, "kinetic_energy": "S 55%, Ca 35%"}, {"frequency_cm-1": 177, "symmetry": "A2u (∥ c)", "relative_intensity": 4, "raman_active": false, "kinetic_energy": "Ca 88%"}, {"frequency_cm-1": 186, "symmetry": "A1g", "relative_intensity": null, "raman_active": true, "kinetic_energy": "S 51%, Ca 49%"}, {"frequency_cm-1": 195, "symmetry": "A2u (∥ c)", "relative_intensity": 2, "raman_active": false, "kinetic_energy": "Mg 53%, S 36%"}, {"frequency_cm-1": 207, "symmetry": "A2u (∥ c)", "relative_intensity": 86, "raman_active": false, "kinetic_energy": "S 66%, Ca 22%"}, {"frequency_cm-1": 256, "symmetry": "Eu (⊥ c)", "relative_intensity": 100, "raman_active": false, "kinetic_energy": "S 57%, Ca 43%", "motion": "stretches Ca–S"}, {"frequency_cm-1": 262, "symmetry": "Eg", "relative_intensity": null, "raman_active": true, "kinetic_energy": "S 61%, Ca 39%", "motion": "stretches Ca–S"}, {"frequency_cm-1": 264, "symmetry": "Eu (⊥ c)", "relative_intensity": 53, "raman_active": false, "kinetic_energy": "S 63%, Ca 37%", "motion": "stretches Ca–S"}, {"frequency_cm-1": 274, "symmetry": "A2u (∥ c)", "relative_intensity": 7, "raman_active": false, "kinetic_energy": "S 63%, Ca 20%, Mg 17%", "motion": "stretches Ca–S"}, {"frequency_cm-1": 286, "symmetry": "A1g", "relative_intensity": null, "raman_active": true, "kinetic_energy": "Ca 51%, S 49%"}, {"frequency_cm-1": 339, "symmetry": "A2u (∥ c)", "relative_intensity": 21, "raman_active": false, "kinetic_energy": "S 77%, Ca 16%", "motion": "stretches Ca–S"}]}, "ground_state": {"method": "r²SCAN", "program": "dft", "energy_above_hull_meV_per_atom": 42, "magnetic_order": "none"}, "notes_on_the_results": {"notes": ["The second strongest line, at 207 cm⁻¹, is 86% as strong as the strongest, so a small error could make them change places.", "The Born charges, as means over directions and each element's atoms, are 2.32 for Ca, 2.42 for Mg and −2.35 for S.", "The polar mode at 46 cm⁻¹ is so soft that a small error in the forces would move it far."]}, "run_times": {"this_property": ["r²SCAN DFPT Γ-point phonons, permittivity and Born charges with their ground state (8 atoms, 100 k-points, further k-points of its own for the field's response): 35 s on 16 vCPUs (Intel Xeon)."]}}